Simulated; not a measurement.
{"formula": "NaMn3V4O12", "space_group": "C2/m", "property": "a calculation that gave no result", "of": {"calculation": "magnetocrystalline anisotropy", "settings": {"functional": "r2SCAN", "self-consistent": false}}, "method": {"name": "magnetocrystalline anisotropy, for the crystal as relaxed in r²SCAN+U (U = 1.7 eV on Mn and 1 eV on V)", "program": "dft"}, "notes": ["The remaining notes are on the crystal's structure and ground state.", "The crystal's structure is within 0.1 Å of space group Im-3.", "r²SCAN+U can choose the wrong magnetic order, or give one to a crystal that really has none.", "With a U, an order of the d orbitals can distort a crystal far more than it really does."], "caution": "The crystal's structure or ground state is in some doubt; see the notes after the results.", "structure": {"cell": {"a": 10.368, "b": 7.376, "c": 7.32, "beta": 134.67}, "sites": [["Na", "2a", 0, 0, 0], ["Mn", "2b", 0, 0.5, 0], ["Mn", "2c", 0, 0, 0.5], ["Mn", "2d", 0, 0.5, 0.5], ["V", "4e", 0.25, 0.25, 0], ["V", "4f", 0.25, 0.25, 0.5], ["O", "4i", 0.3107, 0, 0.1288], ["O", "4i", 0.3131, 0, 0.5005], ["O", "8j", 0.0042, 0.1841, 0.313], ["O", "8j", 0.1847, 0.3065, 0.1789]], "relaxed_in": "r²SCAN+U (U = 1.7 eV on Mn and 1 eV on V)", "starting_structure": "a calculated one from the Materials Project"}, "ground_state": {"method": "r²SCAN+U", "program": "dft", "energy_above_hull_meV_per_atom": 40, "magnetic_order": "ferromagnetic", "kind_of_order_is_decided_in_this_method": false}, "notes_on_the_results": {"notes": ["No orbital moments are given, since the spins' response to spin–orbit coupling comes out unstable. By its cubic symmetry the crystal has no anisotropy of second order. An unstable response may be the method's fault, or the calculated collinear order may be no minimum.", "The remaining notes are on the crystal's structure and ground state.", "The crystal's relaxation began in space group Im-3 with 20 atoms in the primitive cell, and didn't keep that symmetry.", "The crystal comes out as a metal with its U, which suits insulators: a U favours moments, and an order of charges or orbitals that would open a gap can be missed."]}, "run_times": {"this_calculation": ["r²SCAN single point with force-theorem magnetic anisotropy, stopped by an error, 3 runs (20 atoms, 192 k-points, spin-polarised): 69 s to 2.2 min each on 16 vCPUs (AMD EPYC), summing to 4.5 min."]}}